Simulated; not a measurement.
{"formula": "SmS", "space_group": "Fm-3m", "property": "the elastic constants, and the bulk, shear and Young's moduli, in a hybrid", "method": {"name": "small strains in a hybrid, starting from the crystal as relaxed in r²SCANh", "program": "dft", "run_in": "r²SCANh", "as_run": ["There are no elastic constants in r²SCANh. It has little or no gap there, and r²SCAN, which puts its 4f levels at the Fermi level, can't correct its stresses for the coarse k-mesh."], "in_general": "The crystal is strained slightly along each independent direction, in the hybrid that relaxed it and its own magnetic order. Each cell's atoms are relaxed on a coarse k-mesh, and r²SCAN's change of stress on a fine one corrects for that, except in a magnetic or correlated insulator, or where a strain nearly closes r²SCAN's gap. The moduli are Hill's means at 0 K. The DFT code relaxes the crystal and each strained cell's atoms, and gives the stresses. Our own scripts combine them and fit the constants.", "caveats": ["Its ground states have the 4f electrons of Sm in the valence, without multiplets, so a moment is a spin moment alone. The real Sm²⁺ ion has no moment in its ground state, since its orbital moment cancels its spin. So the magnetic order here isn't real, though in our tests with r²SCAN+U it moved the gap by 0.5 eV."]}, "structure": {"cell": {"a": 5.914}, "sites": [["Sm", "4a", 0, 0, 0], ["S", "4b", 0.5, 0.5, 0.5]], "relaxed_in": "r²SCANh", "starting_structure": "a measured one from the Crystallography Open Database"}, "values": {"bulk_modulus_in_GPa": null, "shear_modulus_in_GPa": null, "Young's_modulus_in_GPa": null}, "notes_on_the_results": {"notes": ["There are no elastic constants in r²SCANh. It has little or no gap there, and r²SCAN, which puts its 4f levels at the Fermi level, can't correct its stresses for the coarse k-mesh."]}}